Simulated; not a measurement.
{"formula": "AgIn2", "space_group": "Cmmm", "property": "optical response and colour of a metal", "method": {"name": "r²SCAN", "program": "dft", "known_error": "In our tests on 21 metals, its reflectance near 633 nm missed the measured one by 4 percentage points in the median, but by 19 to 28 in copper, TiN and AuAl₂, and in an earlier test by 38 in VN."}, "notes": ["The spectrum is that of independent particles, without local fields or spin–orbit coupling. The free electrons' damping isn't calculated, but taken as 0.1 eV. The transitions between bands are smeared by 0.1 eV, and their lifetimes, which would smooth peaks and dips, are left out.", "A reflectance is a flat surface's at normal incidence, and the colour is that of its mirror reflection in daylight. They and ε are means over polarisations. The film is free-standing and has that mean ε, and the sunlight is AM1.5G. The sphere is far smaller than the wavelength, and a value for a range is a mean over photon energy.", "r²SCAN puts the filled d bands of Ag too high, so any transitions from them begin too low, in a true metal by some tenths of an eV.", "The lowest plasmon is taken as the first energy at which ε₁ rises through zero with an ε₂ under 2, or under 5 if that zero is sharp. The strongest peak of energy loss can lie far higher. Over 8 eV ε₁ often grazes zero, so the plasmon can be many eV wide, and another zero could have counted. Its energy hasn't been tested against measurement."], "caution": "The crystal's structure or ground state is in some doubt; see the notes after the results.", "values": {"unscreened_plasma_energy_of_free_electrons_eV": 8.37, "least_unscreened_plasma_energy_over_polarisations_eV": 7.56, "polarisation_of_plasmon_and_onset": "along a", "lowest_plasmon_eV": 11.05, "interband_onset_eV": null, "reflectance_percent": {"450 nm": 82, "550 nm": 83, "633 nm": 82, "650 nm": 81}, "permittivity_at_633_nm": {"ε1": -29, "ε2": 22}, "interband_ε2": {"0.5 eV": 54, "0.75 eV": 62, "1 eV": 42, "1.25 eV": 41, "1.5 eV": 34, "2 eV": 20, "3 eV": 6.5, "5 eV": 2.2}, "plasmonic_quality_−ε1/ε2_at_633_nm": 1.3, "colour_CIELAB": {"L*": 93, "a*": 0, "b*": 0, "C*": 1}, "sunlight_absorbed_by_an_opaque_piece_percent": 17, "daylight_through_a_10_nm_film_percent": 17, "width_of_hyperbolic_range_eV": 0.0, "absorption_of_a_small_sphere_in_water_um2_per_um3": {"400 to 700 nm": 7.5, "700 to 1350 nm": 1.9}, "mean_interband_ε2_from_800_to_2500_nm": 47}, "structure": {"cell": {"a": 3.294, "b": 13.131, "c": 3.117}, "sites": [["Ag", "2a", 0, 0, 0], ["In", "4j", 0, 0.3508, 0.5]], "relaxed_in": "r²SCAN", "starting_structure": "a calculated one from the Alexandria database"}, "ground_state": {"method": "r²SCAN", "program": "dft", "energy_above_hull_meV_per_atom": 34, "magnetic_order": "none"}, "notes_on_the_results": {"notes": ["The free electrons' plasma energy is 8.37 eV (9.6 along a, 7.8 along b and 7.6 along c). The plasmon is given for light polarised along a, where the crystal conducts best. With the transitions between bands, the lowest plasmon lies at 11.05 eV, where that polarisation's ε₁ rises through zero and ε₂, with the free electrons' part, is 0.70.", "Up to 8 eV, the mean ε₂ of the transitions between bands has a local peak of 61 at 0.7 eV. For light polarised along a, the ε₂ of the transitions between bands is already over 1 at 0.3 eV, the lowest energy that is looked at, so no onset is given. A clear window, in which it stays under 1 just above the plasmon, is looked for only where the plasmon lies under 5 eV.", "At 633 nm, depending on the polarisation, it reflects 88% along a, 79% along b and 78% along c, a contrast of 10 points.", "The absorption of a small sphere of it in water has no strong, clear peak between 0.5 and 5 eV, but rises to 225 μm² per μm³ by 5 eV. The sphere's plasmon needs ε₁ near −3.5 and a small ε₂.", "The remaining notes are on the crystal's structure and ground state.", "The crystal's relaxation began in space group C2/m with 3 atoms in the primitive cell, and ended within 0.03 Å of the higher symmetry of space group Cmmm.", "The crystal lies 34 meV per atom above another structure of this formula, one built by analogy with a form of AuIn₂, in space group Fm-3m.", "Another structure of this formula, a measured one (COD 1509415) in space group I4/mcm, lies 15 meV per atom below the crystal."]}, "run_times": {"this_property": ["r²SCAN single point with independent-particle optics (3 atoms, 880 k-points, 20 empty bands, k·p interpolation between the k-points): 24 min on 4 vCPUs (Intel Xeon)."]}}